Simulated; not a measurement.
{"material": "amorphous SiO₂/largely crystalline HfO₂ with an oxide layer of 75% Sn and 25% C", "family": "dipole layers between amorphous silica and largely crystalline hafnia", "design": {"dopant": "C", "codopant": "Sn", "share": 75}, "added_cations_1e14_per_cm2": {"C": 1.81, "Sn": 5.44}, "method": "Learned potentials made this structure. NEP89 quenched the two films, and PET-MAD relaxed them, and then, with every mass set to 25 u, melted the middle of the stack at 5000 K, held it at 3200 K for 4.5 ps, cooled it to 1400 K in 9 ps and then to 100 K, and relaxed it. r²SCAN at 500 eV (PAW, Γ point, dipole correction) then relaxed it for up to 12 steps, towards 0.12 eV/Å. Atoms tagged 0 stayed where the potentials put them, and those tagged 2 moved as one body. The undoped stacks' and crystalline oxides' values were calculated beforehand in the DFT code, with the same PAW files. A threshold shift is the vacuum step of a blank, which is the same stack with a layer of HfO₂, less this stack's. In trials with C alone, no chain of bonds joined the silica to the hafnia in 12 of 16 cells. The shift of such a cell is that of two separate faces with the oxide between them, and not of a bonded gate stack. About half of the carbon was free CO₂.", "check_against_measurements": "This method missed its check: for six elements, differences between mean shifts were 0.32 V off, where 0.25 was allowed and predicting no change gives 0.44. That supports a large change's direction, and not its size. The other quantities are unchecked. No measured shift was compared for C. No measured shift was compared for Sn.", "limits": "There is no silicon channel, gate metal or fixed charge, and the layer was put at the interface by hand. The potentials have no explicit long-range electrostatics. PET-MAD's energies favour large dipoles more than r²SCAN's do, so it probably exaggerates differences between layers. The slab's free faces can set its gap. The melt's height is fixed by an assumed volume for each oxide, which the added thickness mostly repeats.", "note": "This is one small glass. Its step scatters from glass to glass by 0.6 to 1.2 V, depending on the layer, so only the mean of many is a prediction. A state's shares are as the DFT code divides it among the atoms, and another division would give other shares.", "zero_of_the_shifts": "The blank only adds HfO₂ to HfO₂, which should shift nothing, yet its vacuum step lies 0.26 ± 0.05 V from that of the stack with no layer, for an unknown cause. So the zero of these shifts is unsure by about that much, and those from the blank were mostly more negative than the measured ones. This layer's mean shift is negative from the blank and positive from the stack with no layer, so the calculation doesn't show which way it moves a threshold.", "threshold_shift_of_all_cells_V": {"mean": -0.036, "standard_error": 0.083, "cells": 109, "mean_from_the_stack_with_no_layer": 0.243}, "r2SCAN": {"vacuum_step_hafnia_less_silica_eV": -1.899, "slab_gap_eV": 2.848, "highest_filled_state_shares": {"O": 0.94, "Si": 0.01, "Hf": 0.0, "Sn": 0.01, "C": 0.04}, "lowest_empty_state_shares": {"O": 0.58, "Si": 0.01, "Hf": 0.07, "Sn": 0.33, "C": 0.01}, "threshold_shift_V": 0.041, "largest_force_left_eV_per_angstrom": 0.096, "dopants": {"C": {"effective_coordination_number": 2.77, "oxygen_bond_angstrom": 1.273, "share_of_its_oxygens_on_Si": 0.17, "share_of_its_oxygens_on_Hf": 0.33}, "Sn": {"effective_coordination_number": 4.96, "oxygen_bond_angstrom": 2.044, "share_of_its_oxygens_on_Si": 0.35, "share_of_its_oxygens_on_Hf": 0.52}}, "Si_O_Si_bridges": 44, "oxygens_on_one_Si": 8, "O_O_bonds": 0}, "structure_from_the_learned_potentials": {"cell_angstrom": [10.5, 10.5, 30.0], "elements": "O O Si O Si O O O O O Si Si O O O O O O O Si O O Si O O O O O Si O O O O Si O Si O Si O O Si O O O Si O O O Si O Si Si Si Si Si O O O O O O O O O Si Si Si Si O Si O Si Hf O O O Hf Hf O O O O O O Hf Hf O O O O O O O O O O O O O O O Hf Hf O O Hf Hf O O Hf Hf O O O Hf O O Hf Hf Hf O Hf O O O O O Hf O O Hf Hf O Hf O O O O Hf Hf O O Hf Hf O O O Sn O O Sn O O O Sn C Sn Sn O O O O O O O Sn C O", "tags": "000100110111100000111011001101010000010101100100101111111100111110000000112212212121222121111221222222112111122221221122112121122211211112121112111111111111111111111111", "positions_angstrom": [[3.497, 2.172, 6.514], [4.709, 10.22, 8.841], [0.591, 2.062, 8.875], [7.548, 2.655, 9.712], [2.102, 1.363, 6.524], [1.678, 7.81, 5.416], [0.825, 2.159, 10.464], [2.803, 3.795, 11.228], [9.574, 1.588, 8.532], [8.727, 0.478, 10.751], [6.732, 4.025, 10.026], [10.114, 6.272, 12.266], [4.131, 5.974, 10.798], [1.025, 2.388, 5.858], [9.637, 4.157, 6.607], [4.038, 8.484, 6.068], [7.383, 0.137, 8.483], [5.687, 0.768, 6.674], [4.631, 8.538, 10.823], [4.195, 4.551, 11.577], [10.174, 6.132, 10.658], [10.448, 8.305, 9.149], [4.602, 1.025, 9.847], [7.41, 5.141, 11.018], [1.365, 6.654, 7.796], [8.922, 6.267, 8.227], [8.037, 7.584, 10.291], [2.286, 7.734, 10.075], [2.509, 8.99, 6.174], [8.856, 9.86, 15.768], [2.26, 10.498, 5.648], [3.19, 1.224, 10.574], [4.19, 7.248, 8.444], [8.236, 1.189, 9.351], [9.948, 6.637, 5.881], [6.011, 10.142, 7.815], [7.526, 5.428, 6.187], [3.864, 7.359, 10.031], [5.747, 3.474, 6.588], [8.576, 9.272, 12.848], [4.978, 2.168, 7.128], [8.571, 6.646, 12.706], [10.392, 4.924, 13.164], [4.911, 2.234, 8.771], [9.001, 5.64, 6.735], [6.21, 7.283, 12.334], [5.216, 6.1, 6.548], [1.629, 1.094, 8.072], [1.18, 0.739, 13.546], [0.963, 3.523, 8.235], [5.034, 8.415, 12.399], [9.402, 7.095, 9.531], [5.922, 0.869, 12.655], [2.212, 2.301, 11.3], [7.442, 6.681, 11.524], [3.837, 7.808, 13.256], [3.814, 9.823, 16.279], [1.38, 0.741, 15.178], [6.573, 4.87, 8.641], [2.074, 9.091, 7.726], [7.492, 1.158, 12.925], [5.697, 0.953, 11.03], [10.124, 0.86, 13.099], [1.959, 1.982, 12.858], [8.771, 0.318, 12.385], [6.244, 4.941, 7.034], [4.938, 7.596, 7.076], [1.471, 7.997, 8.722], [6.199, 8.6, 7.348], [1.042, 6.544, 6.197], [1.518, 5.007, 5.914], [0.704, 3.779, 6.633], [9.535, 9.072, 20.188], [10.209, 3.884, 15.135], [6.402, 6.432, 22.769], [9.902, 3.91, 22.579], [6.158, 4.056, 20.476], [8.151, 5.317, 23.061], [8.147, 9.196, 24.515], [8.414, 0.084, 21.007], [6.402, 3.908, 22.577], [5.579, 3.608, 18.564], [2.901, 6.432, 22.771], [5.812, 8.37, 18.158], [4.651, 5.318, 23.061], [1.15, 0.07, 23.047], [8.154, 6.757, 24.581], [9.895, 3.607, 19.519], [9.9, 1.189, 22.761], [1.768, 8.913, 18.02], [3.703, 0.848, 18.564], [6.746, 0.415, 17.874], [3.141, 6.355, 18.392], [4.649, 9.197, 24.519], [4.651, 6.757, 24.584], [4.601, 2.588, 20.704], [6.398, 9.16, 22.566], [4.649, 3.943, 24.53], [9.901, 6.435, 22.759], [4.649, 1.502, 24.576], [9.901, 9.163, 22.564], [6.402, 7.907, 24.152], [0.227, 9.85, 16.79], [5.393, 10.441, 20.562], [2.901, 9.158, 22.565], [5.838, 8.574, 20.354], [9.39, 1.942, 20.473], [1.476, 1.852, 20.681], [3.104, 7.266, 15.89], [1.15, 5.318, 23.06], [9.901, 7.905, 24.146], [1.152, 3.944, 24.532], [1.15, 1.501, 24.578], [1.324, 0.934, 17.566], [2.901, 7.906, 24.152], [2.9, 1.184, 22.76], [7.554, 7.612, 15.715], [4.014, 4.589, 17.607], [9.901, 2.651, 24.159], [6.4, 2.65, 24.157], [10.211, 0.475, 19.372], [1.828, 0.279, 19.442], [8.15, 3.943, 24.534], [1.664, 5.324, 20.827], [2.899, 3.908, 22.576], [3.815, 8.286, 19.824], [1.91, 6.198, 14.403], [4.649, 0.068, 23.045], [1.146, 6.756, 24.581], [6.4, 1.185, 22.763], [3.732, 8.331, 17.621], [2.744, 3.445, 20.551], [8.15, 1.501, 24.58], [2.017, 7.126, 19.96], [1.187, 9.183, 20.558], [5.419, 5.22, 16.154], [1.887, 9.901, 12.989], [1.149, 9.196, 24.518], [9.232, 5.434, 19.413], [8.15, 0.071, 23.046], [10.467, 7.043, 19.67], [8.177, 5.528, 17.795], [5.635, 1.398, 19.193], [2.901, 2.65, 24.155], [0.342, 7.578, 12.845], [7.226, 4.025, 14.696], [2.71, 3.566, 18.616], [5.279, 3.61, 14.598], [7.883, 5.198, 20.842], [0.516, 8.535, 15.273], [7.47, 9.193, 17.186], [7.414, 2.355, 20.138], [4.659, 5.276, 20.927], [9.406, 5.962, 14.986], [7.455, 5.528, 15.974], [2.575, 6.134, 15.485], [2.016, 8.161, 13.848], [3.048, 1.127, 16.5], [7.747, 8.084, 20.154], [5.549, 9.816, 13.005], [4.439, 4.689, 13.165], [2.675, 5.038, 16.073], [4.108, 2.799, 16.152], [5.082, 1.886, 13.579], [9.298, 8.984, 18.083], [9.11, 8.21, 14.411], [10.026, 4.857, 14.473], [5.378, 3.704, 10.852]]}, "structure_after_r2SCAN": {"cell_angstrom": [10.5, 10.5, 30.0], "elements": "O O Si O Si O O O O O Si Si O O O O O O O Si O O Si O O O O O Si O O O O Si O Si O Si O O Si O O O Si O O O Si O Si Si Si Si Si O O O O O O O O O Si Si Si Si O Si O Si Hf O O O Hf Hf O O O O O O Hf Hf O O O O O O O O O O O O O O O Hf Hf O O Hf Hf O O Hf Hf O O O Hf O O Hf Hf Hf O Hf O O O O O Hf O O Hf Hf O Hf O O O O Hf Hf O O Hf Hf O O O Sn O O Sn O O O Sn C Sn Sn O O O O O O O Sn C O", "tags": "000100110111100000111011001101010000010101100100101111111100111110000000112212212121222121111221222222112111122221221122112121122211211112121112111111111111111111111111", "positions_angstrom": [[3.497, 2.172, 6.514], [4.709, 10.22, 8.841], [0.591, 2.062, 8.875], [7.558, 2.642, 9.708], [2.102, 1.363, 6.524], [1.678, 7.81, 5.416], [0.846, 2.137, 10.461], [2.813, 3.766, 11.219], [9.574, 1.588, 8.532], [8.755, 0.44, 10.701], [6.747, 4.006, 10.005], [10.217, 6.098, 12.172], [4.115, 5.943, 10.768], [1.025, 2.388, 5.858], [9.637, 4.157, 6.607], [4.038, 8.484, 6.068], [7.383, 0.137, 8.483], [5.687, 0.768, 6.674], [4.736, 8.468, 10.781], [4.206, 4.524, 11.536], [10.232, 6.056, 10.564], [10.448, 8.305, 9.149], [4.63, 1.015, 9.832], [7.472, 5.073, 11.006], [1.365, 6.654, 7.796], [8.922, 6.267, 8.227], [8.089, 7.537, 10.312], [2.305, 7.748, 10.073], [2.509, 8.99, 6.174], [9.012, 9.714, 15.523], [2.26, 10.498, 5.648], [3.233, 1.202, 10.575], [4.19, 7.248, 8.444], [8.236, 1.189, 9.351], [9.948, 6.637, 5.881], [6.011, 10.142, 7.815], [7.526, 5.428, 6.187], [3.873, 7.341, 10.019], [5.747, 3.474, 6.588], [8.668, 9.149, 12.674], [4.978, 2.168, 7.128], [8.685, 6.498, 12.683], [10.552, 4.683, 12.907], [4.911, 2.234, 8.771], [9.001, 5.64, 6.735], [6.308, 7.197, 12.344], [5.216, 6.1, 6.548], [1.629, 1.094, 8.072], [1.243, 0.594, 13.411], [0.963, 3.523, 8.235], [5.135, 8.325, 12.349], [9.434, 7.074, 9.514], [6.0, 0.758, 12.574], [2.239, 2.268, 11.28], [7.525, 6.602, 11.52], [3.926, 7.704, 13.169], [3.891, 9.589, 15.893], [1.466, 0.528, 15.032], [6.573, 4.87, 8.641], [2.074, 9.091, 7.726], [7.557, 1.033, 12.905], [5.775, 0.88, 10.963], [10.192, 0.735, 12.996], [2.025, 1.877, 12.822], [8.827, 0.219, 12.307], [6.244, 4.941, 7.034], [4.938, 7.596, 7.076], [1.471, 7.997, 8.722], [6.199, 8.6, 7.348], [1.042, 6.544, 6.197], [1.518, 5.007, 5.914], [0.704, 3.779, 6.633], [9.758, 8.692, 19.803], [10.519, 3.459, 14.782], [6.597, 5.961, 22.379], [10.097, 3.438, 22.189], [6.405, 3.686, 20.094], [8.347, 4.845, 22.671], [8.342, 8.724, 24.125], [8.671, -0.286, 20.602], [6.597, 3.436, 22.187], [5.824, 3.304, 18.209], [3.096, 5.96, 22.381], [5.972, 8.064, 17.808], [4.846, 4.846, 22.671], [1.345, -0.402, 22.657], [8.35, 6.286, 24.191], [10.074, 3.246, 19.11], [10.096, 0.717, 22.371], [1.922, 8.786, 17.737], [3.963, 0.408, 18.237], [6.933, 0.1, 17.486], [3.28, 6.089, 18.136], [4.844, 8.725, 24.129], [4.846, 6.285, 24.194], [4.808, 2.21, 20.311], [6.594, 8.689, 22.176], [4.844, 3.472, 24.14], [10.096, 5.963, 22.369], [4.844, 1.03, 24.186], [10.097, 8.692, 22.174], [6.597, 7.435, 23.762], [0.355, 9.803, 16.638], [5.692, 10.041, 20.18], [3.096, 8.686, 22.175], [6.063, 8.168, 19.987], [9.655, 1.565, 20.059], [1.598, 1.561, 20.312], [3.276, 7.02, 15.684], [1.345, 4.846, 22.67], [10.097, 7.433, 23.756], [1.347, 3.472, 24.142], [1.346, 1.029, 24.188], [1.588, 0.849, 17.358], [3.096, 7.435, 23.762], [3.095, 0.712, 22.37], [7.811, 7.35, 15.416], [4.25, 4.354, 17.342], [10.096, 2.179, 23.769], [6.596, 2.178, 23.767], [10.421, 0.094, 18.85], [2.093, -0.027, 19.136], [8.345, 3.471, 24.144], [1.831, 4.896, 20.463], [3.094, 3.436, 22.186], [3.98, 8.031, 19.503], [2.046, 6.018, 14.195], [4.844, -0.404, 22.655], [1.341, 6.284, 24.191], [6.596, 0.713, 22.373], [3.868, 8.153, 17.326], [2.958, 3.086, 20.162], [8.346, 1.03, 24.19], [2.283, 6.764, 19.759], [1.356, 8.993, 20.333], [5.68, 5.018, 15.932], [1.925, 9.749, 12.837], [1.345, 8.724, 24.128], [9.508, 5.105, 19.098], [8.346, -0.401, 22.656], [10.76, 6.741, 19.387], [8.414, 5.244, 17.525], [5.88, 1.038, 18.86], [3.096, 2.178, 23.765], [0.43, 7.413, 12.781], [7.399, 3.818, 14.38], [2.957, 3.23, 18.234], [5.442, 3.482, 14.396], [8.125, 4.804, 20.479], [0.661, 8.361, 15.177], [7.652, 8.883, 16.86], [7.636, 1.981, 19.772], [4.831, 4.872, 20.522], [9.669, 5.542, 14.832], [7.736, 5.264, 15.683], [2.766, 5.895, 15.228], [2.129, 8.048, 13.782], [3.24, 0.929, 16.228], [7.963, 7.681, 19.815], [5.635, 9.721, 12.964], [4.506, 4.646, 13.111], [2.954, 4.773, 15.745], [4.334, 2.577, 15.936], [5.114, 1.781, 13.431], [9.436, 8.607, 17.75], [9.331, 8.1, 14.187], [10.26, 4.49, 14.237], [5.392, 3.681, 10.82]]}, "run_times": ["melt and quench of 2 cells with the learned potential PET-MAD, 64 runs (168 atoms): 2,251 to 5,944 s each on 4 vCPUs (AMD EPYC, Intel Xeon).", "r²SCAN relaxation, 119 runs (168 atoms): 182 to 920 s each on 16 vCPUs (AMD EPYC, Intel Xeon).", "HSE06 single point, 4 runs (168 atoms): 528 to 928 s each on 16 vCPUs (AMD EPYC, Intel Xeon)."]}